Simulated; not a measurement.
{"formula": "Ca2Pt4Al3Sn", "space_group": "P-4m2", "property": "orbital make-up of the electronic states", "method": {"name": "r²SCAN, with Löwdin's projections of the states", "program": "our DFT code", "known_error": "In our tests on 61 crystals, our DFT code and VASP agreed within 0.05 eV on a centre and 1 point on a share nine times in ten, but another choice of orbitals often changes a share by 10 to 60% of itself, and typically moves a centre by 0.1 eV, or by 0.3 for an early metal's d and 0.7 for a metal's p."}, "notes": ["Our DFT code projects the states on free atoms' orbitals, made orthogonal by Löwdin's method, and our own script averages over energy, so counts and shares are approximate.", "A shell's centre is the mean energy of the middle 80% of its filled states, over all its element's atoms, and its marks are the means around their 10% and 90% points. Its count includes its share of the bonds, so a formally empty shell has one too.", "Energies are from the Fermi level, and states are counted down to −12 eV, or −17 for Al 3p, Sn 5s and Sn 5p. A shell may have gaps between its marks, so its centre is a mean and needn't be a level. Weight in a distant band can pull a mark far out, and the centre too.", "Densities of states are of both spins, and are converged to about 5%, except beside narrow peaks and in dips. Those at the Fermi level are averaged over about 0.1 eV, so beside a steep edge they take in its tail.", "The rest of the states lies in shells that aren't named, such as most elements' outer s, or in no orbital, as between the atoms. Most metals' empty p shells aren't projected on, so their neighbours' counts and shares take in part of that weight.", "The empty d shell of Ca is projected on for the shares, and not for the counts.", "The d shell of Ca is wide enough to take in part of the neighbours' states, so its weight at the Fermi level can be too high.", "These states are calculated without spin–orbit coupling, which would split Pt 5d and Sn 5p."], "structure": {"cell": {"a": 4.367, "c": 10.244}, "sites": [["Ca", "2g", 0, 0.5, 0.2394], ["Pt", "1a", 0, 0, 0], ["Pt", "1b", 0.5, 0.5, 0], ["Pt", "2g", 0, 0.5, 0.6426], ["Al", "1c", 0.5, 0.5, 0.5], ["Al", "2g", 0, 0.5, 0.8806], ["Sn", "1d", 0, 0, 0.5]], "relaxed_in": "r²SCAN", "starting_structure": "a calculated one from the Alexandria database"}, "values": {"filled_shells": {"Pt 5d": {"electrons_per_atom": 9.2, "centre_eV": -3.8, "lower_mark_eV": -5.4, "upper_mark_eV": -2.4}, "Al 3p": {"electrons_per_atom": 2.3, "centre_eV": -3.51, "lower_mark_eV": -6.9, "upper_mark_eV": -0.5}, "Sn 5s": {"electrons_per_atom": 1.4, "centre_eV": -8.09, "lower_mark_eV": -10.2, "upper_mark_eV": -2.1}, "Sn 5p": {"electrons_per_atom": 2.9, "centre_eV": -3.72, "lower_mark_eV": -7.0, "upper_mark_eV": -0.4}}, "states_at_the_fermi_level_per_eV_per_atom": 0.45, "mean_states_per_eV_per_atom_in_ranges_from_the_fermi_level": {"−1.5 to 0 eV": 0.37, "−0.3 to 0 eV": 0.49, "0 to 0.3 eV": 0.43, "0 to 1.5 eV": 0.39}, "shares_at_the_fermi_level_percent": {"Pt 5d": 26, "Al 3p": 26, "Ca 3d": 15, "Sn 5p": 13, "Sn 5s": 1, "the rest": 19}, "states_at_the_fermi_level_per_eV_per_atom_of_its_element": {"Ca 3d": 0.34, "Pt 5d": 0.3, "Al 3p": 0.39, "Sn 5s": 0.037, "Sn 5p": 0.58}}, "ground_state": {"method": "r²SCAN", "program": "our DFT code", "energy_above_hull_meV_per_atom": 61, "magnetic_order": "none"}, "notes_on_the_results": {"notes": ["Within 1.5 eV of the Fermi level the density of states, per eV and atom and averaged over about 0.1 eV, is highest (0.50) at −0.15 eV. Within 1.5 eV of the Fermi level it is lowest (0.29) at −1.35 eV."]}, "run_times": {"this_property": ["Our DFT code, r²SCAN single point with density of states, 2 runs (10 atoms, 256 k-points, 1,575-point k-mesh for the density of states): 23 to 28 s each on 16 vCPUs (AMD EPYC).", "Of these, the runs added for the analysis of the shells (methods run: r²SCAN) used 7.5 vCPU-minutes.", "Of these, the runs added for the analysis of the Fermi level (methods run: r²SCAN) used 6.1 vCPU-minutes.", "A calculation may also rest on runs that weren't added for it."]}}